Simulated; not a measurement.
{"subject": "GaN with Pb on 2.78% of the Ga sites (1.2×10²¹ cm⁻³)", "series": ["Dopants on 2.78% of the Ga sites of GaN (1.2×10²¹ cm⁻³)", "Pb on Ga in GaN"], "host": {"name": "GaN", "space_group": "P6_3mc", "conventional_vectors_ang": {"a": [1.592, 2.757, 0.0], "b": [1.592, -2.757, 0.0], "c": [0.0, 0.0, -5.184]}, "about": "Its lattice was relaxed beforehand in our DFT code, with r²SCAN.", "conduction_edge_at": "Γ", "valence_edge_at": "Γ"}, "cell": {"about": "One neutral dopant in a periodic cell with the undoped lattice, so the dopants form an ordered array, all of them substitutional, with no pairs, clusters or compensating defects. It doesn't show whether so much can be dissolved, or how much of it would be active in a real sample. In particular, one neutral dopant can't form a negative DX centre by taking another's electron.", "formula": "Ga35N36Pb", "nearest_dopants_apart_ang": 9.6, "vectors_ang": [[4.776, -8.272, 0.0], [-4.776, -8.272, 0.0], [0.0, 0.0, -10.369]]}, "structure": {"method": "r²SCAN in VASP 6.6.1 (our patched build), on a k-mesh of 3×3×3, through Γ, with our own optimiser. PBEsol first relaxed 6 starts with no symmetry in a cell of 72 atoms: the dopant on its site, with its neighbours moved out or in, with a bond broken in either of two ways, and shaken. r²SCAN then relaxed the lowest few there, each with the symmetry that it nearly had, and the best once more with no symmetry and a bond stretched. A form with less symmetry is taken only if it's lower by about 0.03 eV. In r²SCAN, a dopant whose valence differs from the replaced atom's began with a moment, and unless one is given lost it, or was lower without it. A hybrid's own relaxation, which wasn't run, might trap a carrier that this leaves free.", "site": "Ga site, beside 4 N", "point_group": "3m", "keeps_the_site's_symmetry": true, "dopant's_move_ang": 0.04, "bonds_ang": ["N 2.212", "N 2.212", "N 2.212", "N 2.257"], "moment_bohr_magnetons": 0.93, "the_replaced_atom's_bonds_ang": ["N 1.946", "N 1.946", "N 1.946", "N 1.954"], "atoms_near_the_dopant_ang": ["Pb 0.000 0.000 0.000", "N 0.000 2.067 -0.787", "N -1.790 -1.034 -0.787", "N 1.790 -1.034 -0.787", "N 0.000 0.000 2.257", "Ga -1.614 -2.788 -0.041", "Ga 1.607 2.791 -0.041", "Ga 1.614 -2.788 -0.041", "Ga 3.221 -0.004 -0.041", "Ga -1.607 2.791 -0.041", "Ga -3.221 -0.004 -0.041", "Ga 0.000 1.880 2.633", "Ga -1.628 -0.940 2.633", "Ga 1.628 -0.940 2.633", "N 0.000 0.000 -3.258", "Ga 0.000 1.874 -2.700", "Ga -1.623 -0.937 -2.700", "Ga 1.623 -0.937 -2.700", "N -1.592 -2.751 1.915", "N 1.586 2.754 1.915", "N 1.592 -2.751 1.915", "N 3.178 -0.003 1.915", "N -1.586 2.754 1.915", "N -3.178 -0.003 1.915", "N 0.000 -3.674 -0.676", "N 3.182 1.837 -0.676", "N -3.182 1.837 -0.676"]}, "lattice_strain": {"method": "r²SCAN in VASP 6.6.1 (our patched build): the doped cell's stress, less the undoped cell's and corrected for the plane waves' cutoff and the forces left on its atoms, over the host's stiffness. This is the strain that would free the cell, to first order, averaged over the dopant's orientations. It includes the free carriers' own effect. The bands below are at the undoped lattice, and the gap's further change is the undoped host's under this strain, in r²SCAN.", "known_error": "Against measured lattices, for 17 dopants in Si, Ge, diamond, GaAs, GaSb and two oxides, the median error in the strain over the dopants' density was 0.25 Å³, or 9%, with every sign right, which passed our check. In those oxides, Nb's in SrTiO₃ was 1% too large, and Sn's in In₂O₃ 37% too small. It has no layered host.", "mean_linear_strain_percent": 0.537, "by_axis_percent": {"across c": 0.496, "along c": 0.619}, "linear_strain_over_the_dopants'_density_ang3": 4.4, "gap's_further_change_eV": -0.116}, "bands": {"method": "Each method is a self-consistent run in VASP 6.6.1 (our patched build) on the structure above, with a Gaussian smearing of 0.08 eV and no spin–orbit coupling. Our own script unfolds its orbitals by projecting them on the host's Bloch states. A doped cell's band edge is where most of the weight of the host's edge state has gone, so the dopant's own states may lie in the gap beyond it. Where the dopant splits degenerate states, an edge or valley is the mean of those that fold onto one k-point of the cell. Changes are from the same cell with no dopant, and an edge's own shift is against the mean potential at the cores of the host's atoms beyond the dopant's neighbours. A share on an atom is that of the weight within all the atoms' spheres. Carriers count as free where over half of their orbital (or 35%, if that gives a whole number of them) lies on the host's few states nearest the edge, or nearly all on its nearest dozen, and the edge itself holds some. Two filled orbitals that share one such state evenly count as one. The plane waves reach 430 eV, with the PAW files Ga_d_GW, N_GW and Pb_d_GW. HSE06 takes Pb_d for the dopant. Levels are from the doped cell's valence edge, and their ranges are over the k-points that were run. The dopant's own are the states with over a quarter of their weight on it, within the energies that were looked at. For these levels, an edge that isn't well defined is taken as the undoped cell's, aligned by the potential at the cores, or, in a cell with no free carriers or partly filled band, as its lowest empty level, if that is higher.", "known_error": "Which of a dopant's carriers are bound, and its own levels, weren't checked against measurements, and one dopant in a cell can't be a mixture of charge states. Mo on 6.25% of In₂O₃'s In sites has no free electrons here in HSE06, though measured Mo-doped films have 2 to 5×10²⁰ cm⁻³. In our tests on F in ZnO and Al in Si, a cutoff of 620 eV with finer grids moved the meta-GGAs' change of gap, Fermi level and mass by at most 1%. For Al in 54 atoms of Si, a finer k-mesh moved HSE06's by 3%, 1% and under 1%. The array's shape matters. For 147 dopants in two shapes of cell, scaled to one concentration, r²SCAN's change of gap differed by a median of 0.012 eV (28% of it), and for one in ten by over 0.04 eV, or more than its own size. ", "HSE06, a screened hybrid": {"k_mesh": "2×2×2, shifted off Γ", "spin": "It was started with a moment, and the array's moments are all parallel. An edge's level is the two spins' mean.", "outcome": "It gives no free carriers.", "moment_bohr_magnetons": {"cell": 1.0, "in_the_dopant's_sphere": 0.14, "in_its_neighbours'": 0.59}, "undoped_gap_eV": 3.199, "conduction_edge": {"note": "It isn't well defined, since the dopant spreads its weight over levels that lie well apart.", "split_in_the_majority_spin_between": [{"shift_eV": -1.233, "weight_percent": 40}, {"shift_eV": 0.441, "weight_percent": 60}]}, "valence_edge": {"shift_eV": 0.011, "weight_kept_percent": 91, "on_the_dopant_percent": 1.1, "minority_spin_over_majority_eV": 0.067}, "gap_between_the_cell's_filled_and_empty_bands_at_the_k_points_run_eV": 0.523, "impurity_bands_in_the_gap": [{"spin": "majority", "range_at_its_few_k_points_eV": [1.96, 2.38], "on_the_dopant_percent": 26, "on_its_neighbours_percent": 57, "can_hold_electrons": 1}], "energies_looked_at_eV": [-1.1, 6.7], "notes": ["Its k-mesh is too coarse to give a wide band's mean level or filling, and may part one such band into several entries."]}, "r²SCAN, a meta-GGA": {"k_mesh": "4×4×4, shifted off Γ", "spin": "It was started with a moment, and the array's moments are all parallel. An edge's level is the two spins' mean.", "outcome": "The dopant mixes so strongly with the host's conduction band that its electrons are neither clearly free nor clearly bound, so they are given no number, Fermi level or mass.", "moment_bohr_magnetons": {"cell": 0.94, "in_the_dopant's_sphere": 0.19, "in_its_neighbours'": 0.56}, "undoped_gap_eV": 2.327, "conduction_edge": {"note": "It isn't well defined, since the dopant spreads its weight over levels that lie well apart.", "split_in_the_majority_spin_between": [{"shift_eV": -0.704, "weight_percent": 55}, {"shift_eV": 0.531, "weight_percent": 44}]}, "valence_edge": {"shift_eV": 0.007, "weight_kept_percent": 93, "on_the_dopant_percent": 0.9, "minority_spin_over_majority_eV": 0.046}, "gap_between_the_cell's_filled_and_empty_bands_at_the_k_points_run_eV": -0.101, "impurity_bands_in_the_gap": [{"spin": "majority", "mean_eV": 2.05, "range_eV": [1.62, 2.13], "filled_percent": 97, "on_the_dopant_percent": 31, "on_its_neighbours_percent": 52, "can_hold_electrons": 1}], "dopant's_own_levels": [{"shell": "s", "lies": "in the gap", "spin": "majority", "mean_eV": 2.07, "range_eV": [1.87, 2.13], "filled_percent": 97, "on_the_dopant_percent": 31}], "energies_looked_at_eV": [-1.2, 5.8], "notes": ["The cell's own gap is negative, as its filled and empty bands overlap."]}, "TASK, a meta-GGA made for band gaps": {"k_mesh": "4×4×4, shifted off Γ", "spin": "It was started with a moment, and the array's moments are all parallel. An edge's level is the two spins' mean.", "outcome": "It gives no free carriers.", "moment_bohr_magnetons": {"cell": 1.0, "in_the_dopant's_sphere": 0.23, "in_its_neighbours'": 0.64}, "undoped_gap_eV": 2.987, "conduction_edge": {"note": "It isn't well defined, since the dopant spreads its weight over levels that lie well apart.", "split_in_the_majority_spin_between": [{"shift_eV": -1.112, "weight_percent": 38}, {"shift_eV": 0.405, "weight_percent": 61}]}, "valence_edge": {"shift_eV": 0.015, "weight_kept_percent": 91, "on_the_dopant_percent": 1.0, "minority_spin_over_majority_eV": 0.068}, "gap_between_the_cell's_filled_and_empty_bands_at_the_k_points_run_eV": 0.225, "conduction_band_at_the_level_that_one_electron_for_each_dopant_would_reach": {"slope_over_the_undoped_band's": 0.94, "with_only_the_seven_nearest_put_down_to_the_array": 0.91, "with_the_array's_own_slowing": 0.82, "weight_kept_percent": 81, "on_the_dopant_percent": 3.0, "mostly_in_its_shell": "s", "on_the_replaced_atom_when_undoped_percent": 1.0}, "impurity_bands_in_the_gap": [{"spin": "majority", "mean_eV": 2.19, "range_eV": [1.86, 2.26], "filled_percent": 100, "on_the_dopant_percent": 32, "on_its_neighbours_percent": 53, "can_hold_electrons": 1}], "dopant's_own_levels": [{"shell": "s", "lies": "in the gap", "spin": "majority", "mean_eV": 2.19, "range_eV": [1.9, 2.26], "filled_percent": 100, "on_the_dopant_percent": 32}, {"shell": "s", "lies": "in the conduction band", "spin": "minority", "mean_eV": 3.01, "range_eV": [2.8, 3.1], "filled_percent": 0, "on_the_dopant_percent": 31}], "energies_looked_at_eV": [-1.2, 6.5]}, "LAK, a meta-GGA made for gaps and bonding": {"k_mesh": "4×4×4, shifted off Γ", "spin": "It was started with a moment, and the array's moments are all parallel. An edge's level is the two spins' mean.", "outcome": "It gives no free carriers.", "moment_bohr_magnetons": {"cell": 1.0, "in_the_dopant's_sphere": 0.22, "in_its_neighbours'": 0.62}, "undoped_gap_eV": 2.704, "conduction_edge": {"note": "It isn't well defined, since the dopant spreads its weight over levels that lie well apart.", "split_in_the_majority_spin_between": [{"shift_eV": -0.969, "weight_percent": 43}, {"shift_eV": 0.442, "weight_percent": 56}]}, "valence_edge": {"shift_eV": 0.012, "weight_kept_percent": 92, "on_the_dopant_percent": 1.1, "minority_spin_over_majority_eV": 0.055}, "gap_between_the_cell's_filled_and_empty_bands_at_the_k_points_run_eV": 0.23, "impurity_bands_in_the_gap": [{"spin": "majority", "mean_eV": 2.08, "range_eV": [1.72, 2.15], "filled_percent": 100, "on_the_dopant_percent": 32, "on_its_neighbours_percent": 53, "can_hold_electrons": 1}], "dopant's_own_levels": [{"shell": "s", "lies": "in the gap", "spin": "majority", "mean_eV": 2.08, "range_eV": [1.77, 2.15], "filled_percent": 100, "on_the_dopant_percent": 32}], "energies_looked_at_eV": [-1.2, 6.2]}, "agreement": "The methods that give one agree on the number of free carriers."}, "run_times": ["PBEsol relaxation of a doped cell in VASP, 6 runs (72 atoms): 151 to 312 s each on 8 vCPUs (AMD EPYC, Intel Xeon).", "r²SCAN relaxation of a doped cell in VASP, 2 runs (72 atoms): 1,787 to 4,879 s each on 32 vCPUs (AMD EPYC, Intel Xeon).", "r²SCAN stress of the doped cell in VASP (72 atoms): 1,827 s on 32 vCPUs (AMD EPYC).", "r²SCAN stress of the undoped cell in VASP (72 atoms): 1,256 s on 16 vCPUs (AMD EPYC).", "r²SCAN bands of the doped cell in VASP (72 atoms): 1,564 s on 32 vCPUs (AMD EPYC).", "r²SCAN bands of the undoped cell in VASP (72 atoms): 495 s on 32 vCPUs (AMD EPYC).", "TASK bands of the doped cell in VASP (72 atoms): 1,307 s on 32 vCPUs (Intel Xeon).", "TASK bands of the undoped cell in VASP (72 atoms): 586 s on 32 vCPUs (AMD EPYC).", "LAK bands of the doped cell in VASP (72 atoms): 944 s on 32 vCPUs (AMD EPYC).", "LAK bands of the undoped cell in VASP (72 atoms): 437 s on 32 vCPUs (AMD EPYC).", "HSE06 bands of the doped cell in VASP (72 atoms): 7,400 s on 32 vCPUs (Intel Xeon).", "HSE06 bands of the undoped cell in VASP (72 atoms): 3,300 s on 32 vCPUs (AMD EPYC)."]}